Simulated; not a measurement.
{"formula": "LaCo2Al", "space_group": "R-3m", "property": "magnetic ground state among collinear orders", "method": {"name": "r²SCAN", "program": "dft", "known_error": "On metals of V to Ni other than oxides and halides in our tests, it told rightly whether a magnet has a net moment or is an antiferromagnet in 82 of 96, made strong magnets' net moments 14% too large on average, and gave moments to 13 of 22 that have no magnetic order. Its competing phases and elements may have used any of our builds. Put on one zero, their energies agreed within 0.13 meV per atom in nine of ten, but about one magnetic run in fifty ended in another state."}, "notes": ["The moments are spins alone, and a site's is that within a sphere whose radius is about 0.4 of its atom's shortest bond.", "r²SCAN puts the magnetic metals Cr, Fe and Co too low in energy beside many of their compounds, so one that has been made can seem unstable, most of all where that element is among its competing phases.", "Plain r²SCAN's moments in the antiferromagnetic metals that we tested were about right where the measured ones are large, but 1 to 2 μB too high where those are about 2 μB or less. Plain r²SCAN also gives moments, small or large, to many metals that have no magnetic order."], "caution": "Some of these results are doubtful; see the notes after them.", "values": {"magnetic_order": "antiferromagnetic", "kind_of_order_is_decided_in_this_method": true, "net_moment_μB_per_formula_unit": 0.0, "site_moments_μB": {"Co": [1.68, -1.68]}, "list_of_orders": [{"order": "the ground state's order (spins opposed in none of the Co–Co pairs at 2.46 Å and all at 5.38 Å)", "energy_meV_per_magnetic_atom": -8.6}, {"order": "parallel spins", "energy_meV_per_magnetic_atom": 0}, {"order": "spins opposed in 1/3 of the Co–Co pairs at 2.46 Å and 1/3 at 5.38 Å", "energy_meV_per_magnetic_atom": 119}, {"order": "spins opposed in 1/3 of the Co–Co pairs at 2.46 Å and 2/3 at 5.38 Å", "energy_meV_per_magnetic_atom": 124}, {"order": "spins opposed in all of the Co–Co pairs at 2.46 Å and none at 5.38 Å (0.3 μB on Co)", "energy_meV_per_magnetic_atom": 254}]}, "structure": {"cell": {"a": 4.215, "c": 15.496}, "sites": [["La", "3a", 0, 0, 0], ["Co", "6c", 0, 0, 0.1783], ["Al", "3b", 0, 0, 0.5]], "relaxed_in": "r²SCAN", "starting_structure": "a calculated one from the Alexandria database"}, "ground_state": {"method": "r²SCAN", "program": "dft", "energy_above_hull_meV_per_atom": 88}, "notes_on_the_results": {"notes": ["By their coarse meshes of k-points, the list's energies can be several meV off.", "Spins are parallel out to 4.88 Å, and opposed in all of the Co–Co pairs at 5.39 Å and in all at 5.53 Å. The spins form alternating (001) layers, 5.2 Å apart.", "This is the lowest state found from nine collinear starts. The list's distances and energies, per Co, are from rougher runs with fewer k-points, on the structure relaxed from parallel spins. With the two compared states relaxed and with the full k-points, this state lies 8.8 meV per Co below parallel spins. The list leaves out further states, from +204 up."]}}